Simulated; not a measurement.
{"formula": "La2Cd3Sn3", "space_group": "Pmmm", "property": "relaxed structure and formation energy", "method": {"name": "r²SCAN", "program": "dft", "known_error": "On alloys and other crystals with few anions or none in our tests, it missed measured formation enthalpies by 0.05 eV per atom and volumes by 1.5% on average. Its competing phases and elements may have used any of our builds. Put on one zero, their energies agreed within 0.13 meV per atom in nine of ten, but about one magnetic run in fifty ended in another state."}, "notes": ["A learned potential took the relaxation's first steps, and DFT finished it. No distortion of lower symmetry was looked for, except any that an order of spins or orbitals brings, so the crystal may be unstable against one.", "The values with spin–orbit coupling rest on a further run, with no atom moved. All the others leave it out.", "The hull is built from a list of measured and predicted phases of these elements, in the same method. Most of those were relaxed by a learned potential and then loosely by DFT, which in a few left the potential's cell as it was.", "The states at the Fermi level are averaged over about 0.1 eV.", "A label such as Cd1 counts that element's sites, in the structure's order.", "The formation energy is relative to double hcp La, hcp Cd and grey Sn.", "Our list of phases has no other structure of this formula, so none was compared.", "r²SCAN puts grey tin, the reference for Sn, about 0.1 eV per atom too far below white tin, the metal (against the real difference in Mehl et al., arXiv:2010.07168). So a metal's formation energy can be about 0.1 eV too high for each Sn atom, as our fit to measured intermetallics also finds, with a wide scatter. That changes its energy above the hull only where elemental Sn is a competing phase."], "structure": {"cell": {"a": 4.734, "b": 4.896, "c": 9.222}, "sites": [["La", "2q", 0, 0, 0.2554], ["Cd", "1e", 0, 0.5, 0], ["Cd", "2t", 0.5, 0.5, 0.241], ["Sn", "1b", 0.5, 0, 0], ["Sn", "1d", 0.5, 0, 0.5], ["Sn", "1g", 0, 0.5, 0.5]], "relaxed_in": "r²SCAN", "before_relaxation": {"source": "a calculated one, made by putting other elements into a structure from the Materials Project or the Crystallography Open Database and relaxing it with the learned potential PET-OMat", "space_group": "Pmmm", "cell": {"a": 4.755, "b": 4.923, "c": 9.275}, "sites": [["La", "2q", 0, 0, 0.2539], ["Cd", "1e", 0, 0.5, 0], ["Cd", "2t", 0.5, 0.5, 0.2434], ["Sn", "1b", 0.5, 0, 0], ["Sn", "1d", 0.5, 0, 0.5], ["Sn", "1g", 0, 0.5, 0.5]]}}, "values": {"formation_energy_eV_per_atom": -0.513, "energy_above_hull_meV_per_atom": 63, "cohesive_energy_eV_per_atom": 3.12, "band_gap_eV": 0.0, "states_at_fermi_level_per_eV_per_atom": 0.48, "unenhanced_sommerfeld_coefficient_mJ_per_K2_per_mol_of_atoms": 1.14, "density_g_per_cm3": 7.54, "volume_Å3_per_atom": 26.72, "magnetic_order": "none", "formation_energy_with_spin_orbit_eV_per_atom": -0.514, "band_gap_with_spin_orbit_eV": 0.0, "states_at_fermi_level_with_spin_orbit_per_eV_per_atom": 0.49, "dimensions_of_bonding": 3, "is_polar": false, "nearest_neighbours_Å": {"Cd–Cd": 3.25, "La–Sn": 3.27, "Cd–Sn": 3.31}, "neighbours": {"La": "6 Sn (2 at 3.27, 2 at 3.33 and 2 at 3.34 Å) and 6 Cd (2 at 3.40 and 4 at 3.41 Å) [cuboctahedron]", "Cd1": "4 Cd at 3.25 Å, 4 La at 3.40 Å and 4 Sn at 3.41 Å [cuboctahedron]", "Cd2": "2 Cd at 3.25 Å, 6 Sn (2 at 3.31, 2 at 3.36 and 2 at 3.42 Å) and 4 La at 3.41 Å [cuboctahedron]", "Sn1": "8 Cd (4 at 3.31 and 4 at 3.41 Å) and 4 La at 3.34 Å [cuboctahedron]", "Sn2": "4 La at 3.27 Å, 4 Sn at 3.41 Å and 4 Cd at 3.42 Å [cuboctahedron]", "Sn3": "4 La at 3.33 Å, 4 Cd at 3.36 Å and 4 Sn at 3.41 Å [cuboctahedron]"}, "lowest_mixture_of_other_formulas": [{"formula": "La4Cd5Sn6", "space_group": "Cmc2_1", "share_of_atoms": 0.891, "formation_energy_eV_per_atom": -0.613, "structure_is_from": "Alexandria"}, {"formula": "LaCd11", "space_group": "Pm-3m", "share_of_atoms": 0.075, "formation_energy_eV_per_atom": -0.21, "structure_is_from": "the Materials Project"}, {"formula": "La2Cd3Sn6", "space_group": "Cmcm", "share_of_atoms": 0.034, "formation_energy_eV_per_atom": -0.43, "structure_is_by_analogy": true}], "energy_above_that_mixture_meV_per_atom": 63}, "notes_on_the_results": {"notes": ["The relaxed crystal is itself among the listed phases, one from Alexandria.", "No lower state came from starting with parallel or opposed spins."]}, "run_times": {"relaxation_and_ground_state": ["The learned potential PET-MAD, first guess at the structure, which DFT may not use (8 atoms): 8 s on 4 vCPUs (Intel Xeon).", "r²SCAN single point, 10 runs (8 atoms): from 15 s (180 k-points, light settings) to 33 s (150 k-points, spin-polarised, light settings) on 4 vCPUs (Intel Xeon), summing to 3.5 min.", "r²SCAN single point, 4 runs (16 atoms, spin-polarised, light settings): from 10 s (90 k-points) to 25 s (84 k-points) on 16 vCPUs (Intel Xeon), summing to 58 s.", "r²SCAN relaxation, 2 runs (8 atoms): 9 s (180 k-points, 5 steps) and 17 s (450 k-points, 4 steps) on 16 vCPUs (Intel Xeon).", "r²SCAN single point with band energies (8 atoms, 216 k-points, bands at 203 k-points): 13 s on 16 vCPUs (Intel Xeon).", "r²SCAN single point with density of states (8 atoms, 108 k-points, 864-point k-mesh for the density of states): 12 s on 16 vCPUs (Intel Xeon).", "r²SCAN+SOC single point with density of states (8 atoms, 108 k-points, 864-point k-mesh for the density of states): 30 s on 16 vCPUs (Intel Xeon).", "Together these used 52 vCPU-minutes."]}}